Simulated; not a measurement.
{"reaction": "HfCl3(O2CH) → HfCl3 + O2CH", "what": "Loss of O2CH from trichloro(formato)hafnium as a radical, in the gas", "ligands": {"O2CH": "formato"}, "about": "Each species is calculated as one uncharged molecule in vacuum, in its lowest form found, whatever its form in a real solid, liquid or vapour. Molecules are chosen to fill series, and some have never been made.", "series": ["Loss of O2CH from MCl3(O2CH) as a radical, in the gas", "Loss of X from HfCl3X as a radical, in the gas"], "method": {"program": "The DFT code, in Gaussian basis sets, with all electrons and scalar relativity (X2C).", "structures": "Shapes, conformers and spins were searched with the learned potential OrbMol-v2. The lowest few of each spin were then relaxed in PBE0-D3(BJ), which also gave the harmonic vibrations. That used x2c-TZVPPall on C and H, and the energies' basis on other atoms.", "energies": "Single points on those structures, each with a search for lower electronic states, in x2c-TZVPPall (quadruple zeta from K on) with added diffuse functions, and with no counterpoise correction. Open shells are unrestricted, and so is a singlet where that lowers it. Each species has the spin that is lowest in ωB97M-V, which is the main method. ωB97M(2) is a double hybrid. Its second-order term can fail badly for a partly filled d shell, above all in the first row.", "CCSD(T)": "On restricted Hartree–Fock orbitals, in x2c-TZVPPall, plus MP2's change on going to x2c-QZVPPall with added diffuse functions. Hf to Hg instead have cc-pwCVTZ-PP and cc-pwCVQZ-PP, with core potentials. The valence is correlated, with any shells just under it, and the rest is frozen. It isn't extrapolated to a complete basis. Where CCSD(T)'s reference wasn't Hartree–Fock's lowest determinant, both runs of MP2 kept that reference, by maximum overlap. ", "thermal_terms": "An ideal gas at 1 bar, of rigid rotors with PBE0-D3(BJ)'s unscaled harmonic vibrations. The entropy of modes under about 100 cm⁻¹ is damped by Grimme's formula. Only one conformer counts, so entropies and free energies of floppy molecules are rough. All the methods share these terms, and the spin–orbit shift.", "charges_and_bond_orders": "Intrinsic charges and spin populations come from the DFT code's own form of intrinsic atomic orbitals, and bond orders are Wiberg–Mayer indices in similar orbitals.", "spin_orbit_coupling": "Its shift is that of self-consistent two-component PBE0, in a triple-zeta basis with spin–orbit core potentials on heavy atoms. A light degenerate radical has its first-order lowering instead, and a free F, Cl or Br atom has its hydride's shift plus that lowering (an atom's from the DFT code's built-in PBE atom)."}, "check_against_measurements": "This reaction counts as unchecked, as the check had too few cases like it. On 30 measured transition metals' bond enthalpies (nearly all to F, Cl or methyl, and none of them to Zr or Hf), ωB97M-V is off by a mean of 18 kJ/mol (4.8%), and passes the marks that were set beforehand.", "check_of_the_search": "Of 139 random reactions that were searched again, with 2.5 times the effort and other random starts, 0 of 263 species and 2 of 32 saddles came out over 4 kJ/mol lower. The largest fall in a barrier was 41 kJ/mol (13%). The reaction enthalpies moved by a mean of 0.1 kJ/mol (0.04%). That leaves out 1 whose repeat hadn't ended.", "doubts": ["Some of these results are doubtful; see the notes after them."], "products_less_reactants": {"enthalpy_at_298_K_kJ_per_mol": {"ωB97M-V": 541.8, "PBE0-D3(BJ)": 511.4, "r²SCAN-D4": 497.6, "ωB97M(2)": 543.3, "CCSD(T)": 551.8}, "agreement": "The 5 values agree on its sign. They span 54 kJ/mol, or 10% of ωB97M-V's.", "its_parts_kJ_per_mol": {"ωB97M-V electronic energy": 561.0, "spin–orbit shift": -1.0, "PBE0-D3(BJ) zero-point energy": -20.2, "heating to 298 K": 2.0}, "PBE0-D3(BJ)_entropy_at_298_K_J_per_mol_K": 173, "ωB97M-V_Gibbs_energy_at_1_bar_kJ_per_mol": {"298 K": 490, "500 K": 454, "700 K": 419}, "D3(BJ)_dispersion's_part_of_PBE0's_value_kJ_per_mol": 9.5}, "the_broken_bond_in_PBE0-D3(BJ)": {"ligand": "O2CH", "binds": "by 2 of its 2 possible donor atoms", "distances_Å": {"Hf–O": [2.151, 2.223]}, "sum_of_those_bonds'_orders": 0.87, "ligand's_intrinsic_charge_e": -0.43, "ligand's_Bader_charge_e": -0.69, "electronic_energy_to_part_the_unrelaxed_fragments_kJ_per_mol": 581, "their_relaxation_afterwards_kJ_per_mol": {"the rest": -40, "the ligand": -12}}, "ceilings_on_the_rate": {"method": "A rough ceiling, as no path was searched: the equilibrium constant, times the rate at which the two products would rejoin if every collision of hard spheres 5 Å across did so, and at most kT/h. A barrier to rejoining, a change of spin or the need to line up makes the real rate lower, perhaps by powers of ten. It's the forward rate alone, in the high-pressure limit, so a small molecule at a reactor's pressure can be far slower, and a surface far faster. The rates aren't checked against measurements, and an error of 10 kJ/mol changes one 8-fold at 300 °C. The methods share their entropies, whose error can be tenfold too, and isn't in the spread.", "200 °C": {"log10_of_the_rate_per_s": {"ωB97M-V": -40.9, "PBE0-D3(BJ)": -37.6, "r²SCAN-D4": -36.0, "ωB97M(2)": -41.1, "CCSD(T)": -42.0}, "spread_across_methods_in_powers_of_ten": 6.0, "in_ωB97M-V": {"set_by": "the products' parting", "ΔH_kJ_per_mol": 541, "log10_of_the_prefactor_of_exp(−ΔH/RT)_per_s": 18.8}}, "300 °C": {"log10_of_the_rate_per_s": {"ωB97M-V": -30.5, "PBE0-D3(BJ)": -27.7, "r²SCAN-D4": -26.5, "ωB97M(2)": -30.6, "CCSD(T)": -31.4}, "spread_across_methods_in_powers_of_ten": 4.9, "in_ωB97M-V": {"set_by": "the products' parting", "ΔH_kJ_per_mol": 540, "log10_of_the_prefactor_of_exp(−ΔH/RT)_per_s": 18.7}}, "400 °C": {"log10_of_the_rate_per_s": {"ωB97M-V": -23.2, "PBE0-D3(BJ)": -20.8, "r²SCAN-D4": -19.8, "ωB97M(2)": -23.3, "CCSD(T)": -24.0}, "spread_across_methods_in_powers_of_ten": 4.2, "in_ωB97M-V": {"set_by": "the products' parting", "ΔH_kJ_per_mol": 539, "log10_of_the_prefactor_of_exp(−ΔH/RT)_per_s": 18.7}}}, "species": [{"species": "HfCl3(O2CH)", "name": "trichloro(formato)hafnium", "formula": "CHCl3HfO2", "spin": "singlet", "starts_relaxed": {"by the learned potential": 24, "by DFT, until clearly higher": 3}, "in_PBE0-D3(BJ)": {"bonds_to_the_centre": [{"ligand": "Cl", "count": 2, "distances_Å": {"Hf–Cl": 2.309}, "bond_order": 1.08, "relaxed_force_constant_N_per_m": 245, "ligand's_intrinsic_charge_e": -0.31}, {"ligand": "Cl", "count": 1, "distances_Å": {"Hf–Cl": 2.323}, "bond_order": 1.04, "relaxed_force_constant_N_per_m": 244, "ligand's_intrinsic_charge_e": -0.33}, {"ligand": "O2CH", "count": 1, "binds": "by 2 of its 2 possible donor atoms", "distances_Å": {"Hf–O": [2.151, 2.223]}, "sum_of_those_bonds'_orders": 0.87, "ligand's_intrinsic_charge_e": -0.43}], "angles_degrees": {"Cl–Hf–Cl": [103, 113], "Cl–Hf–O": [89, 94, 120, 149], "O–Hf–O": [59]}, "centre's_charge_e": {"intrinsic": 1.38, "Bader": 2.53}, "dipole_moment_D": 3.1, "highest_filled_level_eV": -9.24, "orbital_gap_eV": 6.98, "zero_point_energy_kJ_per_mol": 72.0, "entropy_at_298_K_J_per_mol_K": 421, "strongest_harmonic_infrared_bands_[cm⁻¹,km/mol]": [[395, 104], [852, 77], [1320, 63], [1426, 160], [1605, 209]], "atoms_Å": "Hf 0.000 0.000 0.000; Cl -0.866 1.605 -1.415; Cl 0.586 0.834 2.072; Cl 2.049 -0.512 -0.967; O -2.002 -0.681 0.685; C -1.722 -1.844 0.310; O -0.585 -2.059 -0.213; H -2.435 -2.666 0.426"}}, {"species": "HfCl3", "name": "hafnium trichloride", "formula": "Cl3Hf", "spin": "doublet", "⟨S²⟩_in_ωB97M-V": 0.751, "starts_relaxed": {"by the learned potential": 16, "by DFT, until clearly higher": 5}, "in_PBE0-D3(BJ)": {"bonds_to_the_centre": [{"ligand": "Cl", "count": 3, "distances_Å": {"Hf–Cl": 2.307}, "bond_order": 1.06, "relaxed_force_constant_N_per_m": 251, "ligand's_intrinsic_charge_e": -0.33}], "angles_degrees": {"Cl–Hf–Cl": [120]}, "centre's_charge_e": {"intrinsic": 1.0, "Bader": 1.93}, "centre's_intrinsic_spin_population": 1.05, "dipole_moment_D": 0.0, "highest_filled_level_eV": -6.13, "orbital_gap_eV": 3.63, "zero_point_energy_kJ_per_mol": 8.3, "entropy_at_298_K_J_per_mol_K": 347, "strongest_harmonic_infrared_bands_[cm⁻¹,km/mol]": [[393, 173]], "atoms_Å": "Hf 0.000 0.000 0.000; Cl 0.525 -2.243 0.124; Cl -2.089 0.659 -0.722; Cl 1.567 1.585 0.594"}}, {"species": "O2CH", "name": "the neutral radical of the formato ligand", "formula": "CHO2", "smiles": "[O]C=O", "spin": "doublet", "⟨S²⟩_in_ωB97M-V": 0.756}], "notes_on_the_results": {"doubts": ["CCSD(T) is unsure for O2CH, whose T1 diagnostic is 0.050.", "The DFT code warned of O2CH in CCSD(T) (other roots, reference not lowest), so that method's value is less sure."]}, "run_times": ["search over shapes, conformers and spins, with the learned potential OrbMol-v2, 3 runs (4 to 8 atoms): 10 to 20 s each on 4 vCPUs (AMD EPYC).", "PBE0-D3(BJ) relaxations and vibrations, in the DFT code (8 atoms): 570 s on 8 vCPUs (AMD EPYC).", "single points in four functionals, with PBE0's charges and bond orders, in the DFT code (8 atoms): 101 s on 8 vCPUs (AMD EPYC).", "PBE0-D3(BJ) relaxations and vibrations, in the DFT code, 2 runs (4 atoms): 54 to 500 s each on 4 vCPUs (AMD EPYC).", "single points in four functionals, with PBE0's charges and bond orders, in the DFT code, 2 runs (4 atoms): 21 to 69 s each on 4 vCPUs (AMD EPYC).", "PBE0 single points without and with spin–orbit coupling, in the DFT code, 3 runs (4 to 8 atoms): 13 to 28 s each on 4 vCPUs (AMD EPYC).", "CCSD(T) in a triple-zeta basis, and MP2 in a quadruple-zeta one, in the DFT code (8 atoms): 76 s on 16 vCPUs (AMD EPYC).", "CCSD(T) in a triple-zeta basis, and MP2 in a quadruple-zeta one, in the DFT code (4 atoms): 118 s on 8 vCPUs (AMD EPYC).", "CCSD(T) in a triple-zeta basis, and MP2 in a quadruple-zeta one, in the DFT code, 2 runs (4 atoms): 28 to 47 s each on 4 vCPUs (AMD EPYC, Intel Xeon).", "PBE0-D3(BJ) single points of the two unrelaxed fragments, in the DFT code (4 atoms): 19 s on 4 vCPUs (AMD EPYC)."]}